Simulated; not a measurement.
{"formula": "Co3GaAl2", "space_group": "P4/mmm", "property": "magnetic ground state among collinear orders", "method": {"name": "r²SCAN", "program": "dft", "known_error": "On metals of V to Ni other than oxides and halides in our tests, it told rightly whether a magnet has a net moment or is an antiferromagnet in 82 of 96, made strong magnets' net moments 14% too large on average, and gave moments to 13 of 22 that have no magnetic order. Its competing phases and elements may have used one too. Put on one zero, their energies agreed within 0.13 meV per atom in nine of ten, but about one magnetic run in fifty ended in another state."}, "notes": ["The moments are spins alone, and a site's is that within a sphere whose radius is about 0.4 of its atom's shortest bond.", "A label such as Co1 counts that element's sites, in the structure's order.", "r²SCAN can give a metal moments that are too large, or that the real one lacks, and can choose the wrong order."], "caution": "Some of these results are doubtful; see the notes after them.", "values": {"magnetic_order": "antiferromagnetic", "kind_of_order_is_decided_in_this_method": true, "net_moment_μB_per_formula_unit": 0.0, "site_moments_μB": {"Co1": [0.61, -0.61], "Co2": [0.7, -0.7]}, "list_of_orders": [{"order": "spins opposed in all of the Co1–Co2 pairs at 2.80 Å, all of the Co2–Co2 pairs at 2.81 Å, none of the Co1–Co1 pairs at 2.85 Å and none of the Co2–Co2 pairs at 2.85 Å", "energy_meV_per_magnetic_atom": -16.8}, {"order": "the ground state's order (spins opposed in all of the Co1–Co2 pairs at 2.80 Å, all of the Co2–Co2 pairs at 2.81 Å, half of the Co1–Co1 pairs at 2.85 Å and half of the Co2–Co2 pairs at 2.85 Å)", "energy_meV_per_magnetic_atom": -13.6}, {"order": "spins opposed in none of the Co1–Co2 pairs at 2.80 Å, all of the Co2–Co2 pairs at 2.81 Å, half of the Co1–Co1 pairs at 2.85 Å and half of the Co2–Co2 pairs at 2.85 Å", "energy_meV_per_magnetic_atom": -9.6}, {"order": "spins opposed in all of the Co1–Co2 pairs at 2.80 Å, none of the Co2–Co2 pairs at 2.81 Å, none of the Co1–Co1 pairs at 2.85 Å and none of the Co2–Co2 pairs at 2.85 Å (0.5 μB on Co)", "energy_meV_per_magnetic_atom": 0}]}, "structure": {"cell": {"a": 2.858, "c": 8.432}, "sites": [["Co", "1a", 0, 0, 0], ["Co", "2g", 0, 0, 0.3333], ["Ga", "1d", 0.5, 0.5, 0.5], ["Al", "2h", 0.5, 0.5, 0.1656]], "relaxed_in": "r²SCAN", "starting_structure": "a calculated one from the Alexandria database"}, "ground_state": {"method": "r²SCAN", "program": "dft", "energy_above_hull_meV_per_atom": 0}, "notes_on_the_results": {"notes": ["By their coarse meshes of k-points, the list's energies can be several meV off.", "Spins are opposed in all of the Co1–Co2 pairs at 2.81 Å and in all of the Co2–Co2 pairs at 2.81 Å. The spins form alternating (101) layers, 0.9 Å apart.", "This is the lowest state found from 14 collinear starts. The list's distances and energies, per Co, are from rougher runs with fewer k-points, on the structure relaxed from parallel spins. With the two compared states relaxed and with the full k-points, this state lies 20 meV per Co below the state that parallel spins led to. The order that is lowest in the list ends 2.3 meV per Co above this one. Some spins of a parallel start turned over by themselves, so there is no relaxed parallel state to compare with. The list leaves out further states, from −9.0 up.", "In its magnetic order, a distortion strains the crystal by up to 1.6%, which is averaged out in the structure that is given."]}}